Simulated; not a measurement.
{"formula": "La5Ga2Bi2", "space_group": "Cmce", "property": "electric field gradients and quadrupole couplings", "method": {"name": "r²SCAN+rVV10", "program": "dft", "known_error": "In our tests on 74 crystals, none a known magnet or with a U, 83 quadrupole couplings lay typically 10% from the measured ones, but small ones can be far off, and in four salts with nearly degenerate d orbitals Fe's Mössbauer splittings were mostly 1.6 to 3 times too large."}, "notes": ["The gradients are for atoms at rest. Vzz is the tensor's principal value of largest size. A coupling is the size of eQVzz/h, for the isotope's tabulated quadrupole moment Q (Stone, IAEA, INDC(NDS)-0833, 2021, and for Bi arXiv:2503.19488). A site's number counts its element's sites in the structure's order. The gradients are calculated with harder PAW data than usual, which can change the gradients at elements other than Bi by about a tenth.", "Spin–orbit coupling is left out, which can move the gradients at and beside Bi. In our tests it moved some heavy elements' by next to nothing, and Bi's in Bi₂Se₃ by over half.", "The gradients are those of the magnetic state, whose order, uneven filling of the orbitals or slight distortion can give a site a gradient or an asymmetry that the structure's symmetry forbids. Where it makes a site's atoms differ, the largest is given. An NQR line leaves out the hyperfine field of that order, which would split it.", "The remaining notes are on the crystal's structure and ground state.", "r²SCAN+rVV10 can give a metal moments that are too large, or that the real one lacks, and can choose the wrong order."], "caution": "Some of these results are doubtful; see the notes after them.", "structure": {"cell": {"a": 16.253, "b": 8.455, "c": 8.452}, "sites": [["La", "4a", 0, 0, 0], ["La", "16g", 0.1302, 0.1736, 0.3291], ["Ga", "8f", 0, 0.1176, 0.6167], ["Bi", "8d", 0.2065, 0, 0]], "relaxed_in": "r²SCAN+rVV10", "starting_structure": "a calculated one from the Alexandria database"}, "values": {"sites": {"La1": {"Vzz_1e21_V_per_m2": 2.84, "asymmetry": 0.5, "isotope": "139La", "quadrupole_coupling_size_MHz": 14.2, "highest_NQR_line_MHz": 2.96}, "La2": {"Vzz_1e21_V_per_m2": 4.09, "asymmetry": 0.49, "isotope": "139La", "quadrupole_coupling_size_MHz": 20.4, "highest_NQR_line_MHz": 4.26}, "Ga": {"Vzz_1e21_V_per_m2": 4.96, "asymmetry": 0.14, "isotope": "69Ga", "quadrupole_coupling_size_MHz": 20.5, "highest_NQR_line_MHz": 10.3}, "Bi": {"Vzz_1e21_V_per_m2": 10.8, "asymmetry": 0.57, "Vzz_axis": "at 33° to its shortest bond (to La)", "isotope": "209Bi", "quadrupole_coupling_size_MHz": 110, "highest_NQR_line_MHz": 17.9}}}, "ground_state": {"method": "r²SCAN+rVV10", "program": "dft", "energy_above_hull_meV_per_atom": 15, "magnetic_order": "ferromagnetic"}, "notes_on_the_results": {"notes": ["By Löwdin's projections, Bi's p orbital along the axis of Vzz holds 1.26 electrons, and the two across it 1.27 each on average. These counts move charge from anions to cations, so they compare only between sites with like neighbours, and to about 0.03 electron. In our tests an imbalance of under 0.2 electron followed the gradient poorly.", "At La1, La2 and Ga, a coarser mesh of k-points may change the gradient by up to a quarter, or by 0.04 × 10²¹ V/m² where it is small."]}, "run_times": {"this_property": ["r²SCAN+rVV10 single point with electric field gradients, 2 runs (18 atoms, spin-polarised, 800 eV cutoff): 4.4 min (144 k-points) and 26 min (320 k-points) on 16 vCPUs.", "r²SCAN+rVV10 single point (18 atoms, 144 k-points, spin-polarised): 75 s on 16 vCPUs (AMD EPYC).", "Together these used 8.6 vCPU-hours."]}}